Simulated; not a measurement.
{"molecule": "OsOCl2", "what": "The cross section and rate for the ionisation of dichlorooxoosmium by electrons, with its polarisability, in the gas", "formula": "Cl2OOs", "about": "Each species is calculated as one molecule in vacuum, in its lowest form found. Molecules are chosen to fill series, and some have never been made.", "series": ["The ions of MOCl2, in the gas", "The ions of OsOₙCl2, in the gas", "The ions of OsOClₙ, in the gas"], "method": {"structure": "The lowest form found of the neutral, a singlet, from starts that the learned potential OrbMol-v2 proposed. It was relaxed in ωB97X-D3(BJ), in PySCF.", "cross_section": "The binary-encounter-Bethe (BEB) model of Kim and Rudd (Phys. Rev. A 50, 3954), a formula with no fitted constant, on the binding and kinetic energies of Hartree–Fock orbitals from PySCF 2.15.1. Those are in def2-TZVP. The level with the largest share (93%) of the orbital that ωB97X-D3(BJ)'s ion lacks is moved to ωB97M-V's vertical ionisation energy, as is any that lies above that, and the others keep Hartree–Fock's energies, which are often too deep. The rates depend strongly on those levels, so they're rougher than the peak. It's the total over all the ions that a collision gives, but leaves out excitation followed by autoionisation. Orbitals of like energies are listed together. Atoms beyond Ne have that basis uncontracted, and SBKJC core potentials, after Huo and Kim (Chem. Phys. Lett. 319, 576). Ionisation from those cores is left out.", "on_G₀W₀'s_levels": "The same sum, on ωB97X-D3(BJ)'s orbitals in that basis, with their binding energies from PySCF's G₀W₀ (density-fitted, by analytic continuation), and with no level moved. Each estimates a band of the photoelectron spectrum, without spin–orbit coupling, though beyond about 20 eV a real band often breaks up into satellites. Levels that DFT puts deeper than 40 eV only keep DFT's energies, and are marked so. A level's make-up is Löwdin's, in the free atoms' orbitals.", "dipole_and_polarisability": "ωB97M-V without its VV10 term, in PySCF, with all electrons in x2c-TZVPPall and diffuse functions. The polarisability is the electronic part alone, from the dipole in small static fields."}, "checks_against_measurements": ["On 1 measured peak cross section of a transition metal's compound, BEB on Hartree–Fock's levels is off by 0.30 Å² (2.0%), but that is too few to judge. BEB on G₀W₀'s levels is off by 9.7%.", "The rates, and the cross sections away from the peak, aren't checked.", "On 23 measured first photoelectron bands of transition metals' compounds (mostly closed shells), G₀W₀ is off by a mean of 0.25 eV (2.6%) and at most 0.7 eV, which passes the limit of 5% that was set beforehand. Their deeper levels aren't checked.", "On 16 measured polarisabilities (of hydrides, halides, three metallocenes and OsO4), ωB97M-V is off by a mean of 0.31 Å³ (3.6%), which passes the limit of 6% that was set beforehand, as do its trends. It had no case like this one, so this counts as unchecked."], "vertical_ionisation_energy_eV": {"ωB97M-V": 9.37, "PBE0-D3(BJ)": 9.19, "r²SCAN-D4": 8.91, "B2GP-PLYP-D3(BJ)": 9.19, "CCSD(T)": 9.25}, "Hartree–Fock_orbitals_[binding_eV,kinetic_eV,electrons]": [[11.0, 45.6, 2, "moved to the ionisation energy"], [11.5, 45.8, 2], [13.2, 25.0, 2], [13.9, 25.3, 4], [14.5, 37.1, 2], [15.2, 35.4, 2], [16.0, 29.8, 2], [16.7, 54.1, 2], [17.9, 48.0, 2], [18.6, 64.4, 2], [30.2, 16.2, 4], [36.6, 83.0, 2], [65.5, 56.7, 4], [67.0, 55.8, 2], [111.1, 42.7, 2], [562.7, 794.7, 2]], "BEB_cross_section_Å²": {"10 eV": 0.0764, "12 eV": 0.366, "15 eV": 1.25, "20 eV": 3.81, "30 eV": 7.57, "50 eV": 10.8, "70 eV": 11.6, "100 eV": 11.4, "200 eV": 9.27, "500 eV": 5.54, "1000 eV": 3.39}, "its_peak": {"eV": 79, "Å²": 11.6}, "BEB_rate_coefficient_for_Maxwellian_electrons_m³_per_s": {"kT = 2 eV": {"value": 2.3e-16, "with_the_methods'_highest_and_lowest_ionisation_energies": [2.3e-16, 2.8e-16]}, "kT = 3 eV": {"value": 1.9e-15, "with_the_methods'_highest_and_lowest_ionisation_energies": [1.9e-15, 2.2e-15]}, "kT = 5 eV": {"value": 1.4e-14, "with_the_methods'_highest_and_lowest_ionisation_energies": [1.4e-14, 1.4e-14]}, "kT = 10 eV": {"value": 7.5e-14, "with_the_methods'_highest_and_lowest_ionisation_energies": [7.5e-14, 7.7e-14]}}, "on_G₀W₀'s_levels": {"G₀W₀_levels_[binding_eV,kinetic_eV,electrons,make-up]": [[9.2, 48.3, 2, "60% Os 5d, 40% Cl 3p"], [9.7, 44.8, 2, "71% Os 5d, 20% Os 6s"], [12.3, 26.0, 2, "95% Cl 3p"], [12.7, 25.0, 2, "91% Cl 3p"], [13.1, 29.7, 4, "72% Cl 3p, 21% Os 5d"], [13.4, 38.6, 2, "65% Cl 3p, 31% O 2p"], [14.7, 28.8, 2, "70% Cl 3p"], [15.5, 56.1, 2, "65% O 2p, 32% Os 5d"], [16.2, 48.7, 2, "44% O 2p, 36% Os 5d"], [16.4, 64.4, 2, "58% O 2p, 25% Os 5d"], [25.5, 16.4, 4, "90% Cl 3s"], [30.8, 84.3, 2, "80% O 2s"], [58.2, 56.9, 4, "100% Os 5p", "DFT's"], [60.4, 56.0, 2, "95% Os 5p", "DFT's"], [99.5, 43.5, 2, "98% Os 5s", "DFT's"], [526.3, 793.9, 2, "100% O 1s", "DFT's"]], "BEB_cross_section_Å²": {"10 eV": 0.134, "12 eV": 0.627, "15 eV": 2.1, "20 eV": 5.28, "30 eV": 9.51, "50 eV": 12.9, "70 eV": 13.6, "100 eV": 13.3, "200 eV": 10.6, "500 eV": 6.27, "1000 eV": 3.81}, "its_peak": {"eV": 74, "Å²": 13.6}, "BEB_rate_coefficient_for_Maxwellian_electrons_m³_per_s": {"kT = 2 eV": 3.7e-16, "kT = 3 eV": 2.9e-15, "kT = 5 eV": 1.9e-14, "kT = 10 eV": 9.7e-14}, "agreement": "Its first level, at 9.20 eV, is 3% below ωB97M-V's vertical ionisation energy without its spin–orbit shift. Its peak is 17% above that on Hartree–Fock's levels, and its rate at kT = 3 eV is 52% above theirs."}, "in_ωB97M-V": {"dipole_moment_D": 0.17, "mean_polarisability_Å³": 10.5}, "atoms_in_ωB97X-D3(BJ)_Å": "Os 0.000 0.000 0.000; O 0.424 -1.542 0.266; Cl -2.064 0.738 0.190; Cl 1.430 1.565 -0.588", "run_times": ["ωB97X-D3(BJ) relaxations of a neutral species, with its vibrations, and its single points in four functionals and with spin–orbit coupling, and its ions at that structure, its Hartree–Fock orbitals and its dipole in small fields, in PySCF (4 atoms): 919 s on 4 vCPUs (Intel Xeon).", "a repeat of a neutral's Hartree–Fock orbitals, in PySCF (4 atoms): 22 s on 16 vCPUs (AMD EPYC).", "ωB97X-D3(BJ) single points of a neutral and its cation, with the neutral's Hartree–Fock orbitals and G0W0 levels, in PySCF (4 atoms): 57 s on 4 vCPUs (AMD EPYC)."]}